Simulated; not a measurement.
{"formula": "TaMnRuSn", "space_group": "F-43m", "property": "infrared spectrum", "method": {"name": "r²SCAN, from the harmonic vibrations at Γ and the Born charges", "program": "dft", "known_error": "In our tests of r²SCAN on 200 measured infrared and Raman lines of 41 crystals, half of the frequencies were within 1.6% and nine in ten within 7%, soft ones worst, but no intensity was compared with a measurement."}, "notes": ["By symmetry, the optical modes are 3T2, seen in both Raman and infrared spectra.", "The lines are at their harmonic, transverse frequencies. Stability away from Γ wasn't calculated. Intensities are areas, averaged over directions and for a mole of the formula as it's written. A relative one has the largest as 100. Only the main shares of the kinetic energy are given.", "The values leave out spin–orbit coupling.", "The remaining notes are on the crystal's structure and ground state.", "In an intermetallic compound, boride, carbide or silicide of a transition metal, the gap in r²SCAN can be too wide as well as too narrow."], "caution": "Some of these results are doubtful; see the notes after them.", "structure": {"cell": {"a": 6.237}, "sites": [["Ta", "4a", 0, 0, 0], ["Mn", "4c", 0.25, 0.25, 0.25], ["Ru", "4d", 0.75, 0.75, 0.75], ["Sn", "4b", 0.5, 0.5, 0.5]], "relaxed_in": "r²SCAN", "starting_structure": "a calculated one from the Open Quantum Materials Database"}, "values": {"infrared_active_lines": 3, "strongest_line_cm-1": null}, "ground_state": {"method": "r²SCAN", "program": "dft", "energy_above_hull_meV_per_atom": 93, "magnetic_order": "none"}, "notes_on_the_results": {"notes": ["In r²SCAN the gap is only 0.17 eV, under the 0.3 eV that we ask of an infrared spectrum. So the spectrum's numbers are only as calculated, and none but the number of lines counts as a value.", "The Born charges, as means over directions and each element's atoms, are 7.42 for Ta, −5.64 for Mn, −6.11 for Ru and 4.33 for Sn. A flat surface's strongest phonon polariton, at which the permittivity is −1, lies at 296 cm⁻¹."]}, "run_times": {"this_property": ["r²SCAN DFPT Γ-point phonons, permittivity and Born charges with their ground state (4 atoms, 9×9×9 k-mesh, further k-points of its own for the field's response): 59 s on 4 vCPUs (Intel Xeon)."]}}